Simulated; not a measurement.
{"formula": "Mg13Ag3", "space_group": "P-6m2", "property": "relaxed structure and formation energy", "method": {"name": "r²SCAN", "program": "dft", "known_error": "On alloys and other crystals with few anions or none in our tests, it missed measured formation enthalpies by 0.05 eV per atom and volumes by 1.5% on average. Its competing phases and elements may have used any of our builds. Put on one zero, their energies agreed within 0.13 meV per atom in nine of ten, but about one magnetic run in fifty ended in another state."}, "notes": ["The hull is built from a list of measured and predicted phases of these elements, in the same method. Most of those were relaxed by a learned potential and then loosely by DFT, which in a few left the potential's cell as it was.", "In our tests the cohesive energies of 22 transition metals missed by 0.4 eV per atom on average, and a compound carries its elements' errors in proportion.", "The states at the Fermi level are averaged over about 0.1 eV.", "A label such as Mg1 counts that element's sites, in the structure's order.", "The formation energy is relative to hcp Mg and fcc Ag."], "structure": {"cell": {"a": 6.194, "c": 9.843}, "sites": [["Mg", "1a", 0, 0, 0], ["Mg", "3j", 0.497, 0.503, 0], ["Mg", "3k", 0.4945, 0.5055, 0.5], ["Mg", "6n", 0.8362, 0.1638, 0.2564], ["Ag", "1b", 0, 0, 0.5], ["Ag", "2h", "1/3", "2/3", 0.2483]], "relaxed_in": "r²SCAN", "before_relaxation": {"source": "a calculated one from the Alexandria database", "space_group": "Amm2", "cell": {"a": 8.7, "b": 8.491, "c": 9.129}, "sites": [["Mg", "2a", 0, 0, 0], ["Mg", "2a", 0, 0, 0.4989], ["Mg", "2b", 0.5, 0, 0.4995], ["Mg", "4c", 0.26, 0, 0.7459], ["Mg", "4d", 0, 0.2438, 0.2496], ["Mg", "4e", 0.5, 0.221, 0.24], ["Mg", "8f", 0.2572, 0.2394, 0.999], ["Ag", "2b", 0.5, 0, 0.9752], ["Ag", "4c", 0.2418, 0, 0.2586]]}}, "values": {"formation_energy_eV_per_atom": -0.074, "energy_above_hull_meV_per_atom": 29, "cohesive_energy_eV_per_atom": 2.0, "band_gap_eV": 0.0, "states_at_fermi_level_per_eV_per_atom": 0.29, "unenhanced_sommerfeld_coefficient_mJ_per_K2_per_mol_of_atoms": 0.67, "density_g_per_cm3": 3.25, "volume_Å3_per_atom": 20.44, "magnetic_order": "none", "dimensions_of_bonding": 3, "is_polar": false, "nearest_neighbours_Å": {"Mg–Ag": 2.97, "Mg–Mg": 2.99}, "neighbours": {"Mg1": "12 Mg (6 at 3.08 and 6 at 3.10 Å) [anticuboctahedron]", "Mg2": "2 Ag at 3.01 Å and 10 Mg at 3.04 to 3.15 Å [anticuboctahedron]", "Mg3": "8 Mg (2 at 2.99, 4 at 3.02 and 2 at 3.20 Å) and 4 Ag (2 at 3.02 and 2 at 3.10 Å) [anticuboctahedron]", "Mg4": "3 Ag (1 at 2.97 and 2 at 3.10 Å) and 9 Mg at 3.02 to 3.15 Å [anticuboctahedron]", "Ag1": "12 Mg (6 at 2.97 and 6 at 3.10 Å) [anticuboctahedron]", "Ag2": "12 Mg (3 at 3.01, 3 at 3.02 and 6 at 3.10 Å) [anticuboctahedron]"}, "lowest_mixture_of_other_formulas": [{"formula": "Mg26Ag7", "space_group": "Fm-3", "share_of_atoms": 0.884, "formation_energy_eV_per_atom": -0.117, "structure_is_from": "the Materials Project"}, {"formula": "Mg", "share_of_atoms": 0.116}], "energy_above_that_mixture_meV_per_atom": 29}, "notes_on_the_results": {"notes": ["DFT reaches this structure both by itself and after a learned potential has taken the relaxation's first steps. No distortion of lower symmetry was looked for, except any that an order of spins or orbitals brings, so the crystal may be unstable against one.", "The crystal's relaxation began in space group Amm2 with 16 atoms in the primitive cell, and ended within 0.03 Å of the higher symmetry of space group P-6m2.", "Another structure of this formula, one from Alexandria in space group Amm2, lies 23 meV per atom above the crystal.", "No moments survive from a start with parallel spins."]}, "run_times": {"relaxation_and_ground_state": ["The learned potential PET-MAD, first guess at the structure, which DFT may not use (16 atoms): 13 s on 4 vCPUs (Intel Xeon).", "r²SCAN single point, 4 runs (16 atoms): from 17 s (96 k-points, light settings) to 26 s (32 k-points, spin-polarised) on 4 vCPUs, summing to 86 s.", "r²SCAN single point, 4 runs (16 atoms): from 10 s (288 k-points) to 17 s (320 k-points) on 16 vCPUs (AMD EPYC), summing to 50 s.", "r²SCAN relaxation, 6 runs (16 atoms): from 13 s (48 k-points, 3 steps) to 56 s (320 k-points, 10 steps) on 16 vCPUs (AMD EPYC), summing to 3.1 min.", "r²SCAN single point with band energies (16 atoms, 128 k-points, bands at 134 k-points): 27 s on 16 vCPUs (AMD EPYC).", "Together these used 76 vCPU-minutes."]}}